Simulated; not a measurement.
{"formula": "NaBO2", "space_group": "R-3c", "property": "relaxed structure and ground state", "method": {"name": "optB86b-vdW", "program": "VASP 6.6.1", "in_general": "The crystal is relaxed with density functional theory in VASP, a plane-wave PAW code, using optB86b-vdW, a nonlocal van der Waals functional, with spin. DFT starts from a learned potential's guess (PET-MAD or PET-OMat) where that lies near the starting structure, and from the starting structure too where the guess goes far. A few collinear magnetic orders are tried wherever a moment survives, and the relaxation keeps the starting symmetry unless such an order lowers it. All this is at 0 K, for perfectly ordered crystals, without zero-point energy, spin–orbit coupling or a Hubbard U. VASP gives the energies, forces and stresses, and our own optimiser moves the atoms and the cell, with the stress corrected for the finite cutoff."}, "values": {"volume_Å3_per_atom": 10.86, "density_g_per_cm3": 2.51, "formation_energy_eV_per_atom": -2.381, "band_gap_eV": 4.3, "least_direct_gap_eV": 4.3, "magnetic_order": "none"}, "structure": {"cell": {"a": 11.942, "c": 6.334}, "sites": [["Na", "18e", 0.4384, 0, 0.25], ["B", "18e", 0.1212, 0, 0.25], ["O", "18e", 0.2313, 0, 0.25], ["O", "18e", 0.8833, 0, 0.25]], "relaxed_in": "optB86b-vdW", "starting_structure": "a calculated one from the Materials Project", "before_relaxation": {"space_group": "R-3c", "cell": {"a": 11.839, "c": 6.311}, "sites": [["Na", "18e", 0.4368, 0, 0.25], ["B", "18e", 0.1218, 0, 0.25], ["O", "18e", 0.2323, 0, 0.25], ["O", "18e", 0.8832, 0, 0.25]]}}, "notes_on_the_results": {"notes": ["Relaxed NaBO₂: space group R-3c, 24 atoms in the primitive cell, 10.86 Å³ per atom, 2.51 g/cm³", "Neighbours: Na has 7 O at 2.45 to 2.59 Å. B has 3 O (1 at 1.32 and 2 at 1.42 Å). O1 has 1 B at 1.32 Å and 5 Na (2 at 2.45, 1 at 2.47 and 2 at 2.59 Å). O2 has 2 B at 1.42 Å (124° apart) and 2 Na at 2.48 Å. The shortest Na–B distance is 2.84 Å and Na–Na 3.03 Å.", "Formation energy: −2.381 eV per atom, from bcc Na (space group Im-3m), α-rhombohedral B (space group R-3m) and O₂ molecules.", "Magnetism: no moments survive from a start with parallel spins.", "Band gap (optB86b-vdW): 4.30 eV, direct, at Γ."]}, "run_times": {"this_calculation": ["The learned potential PET-MAD, first guess at the structure, which DFT may not use (24 atoms): 12 s on 4 vCPUs (Intel Xeon).", "VASP, optB86b-vdW single point, 2 runs (24 atoms): 52 s (3×3×3 k-mesh, spin-polarised, light settings) and 4.8 min (80 k-points) on 32 vCPUs (AMD EPYC).", "The learned potential PET-OMat, finite-difference Hessian to precondition DFT's relaxation (24 atoms): 14 s on 4 vCPUs (Intel Xeon).", "VASP, optB86b-vdW relaxation (24 atoms, 3×3×3 k-mesh, 3 steps): 94 s on 32 vCPUs (AMD EPYC).", "VASP, optB86b-vdW single point with band energies (24 atoms, 54 k-points, bands at 51 k-points): 6.3 min on 32 vCPUs (AMD EPYC).", "Together these used 7.2 vCPU-hours."]}}